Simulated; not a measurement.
{"formula": "Ti5Ge3", "space_group": "P6_3/mcm", "property": "lattice thermal conductivity", "of": {"temperature_K": 300}, "method": {"name": "the phonons' Boltzmann equation with three-phonon, four-phonon and isotope scattering but none by electrons, and wave-like tunnelling between branches, on forces from r²SCAN", "program": "The DFT code, phono3py 4.13 and FourPhonon 1.3, with our own scripts for the force constants", "known_error": "In our test on six metals, against the lattice's part in published calculations that have the electrons' scattering, three came within 15% and three were about 2 to 4 times too high, and four carbides and nitrides that we checked for their high values were 4 to 9 times too high."}, "notes": ["The conductivity is a mean over directions, for the perfect lattice as it is at 0 K, whether or not that survives to this temperature.", "The force constants were fitted to the forces in 54 randomly displaced supercells, without the long-range forces of Born charges, which need a gap.", "In r²SCAN the crystal has no gap, or one of under 0.1 eV. Heat that electrons carry, which is most of a good metal's, is left out, and so is their scattering of phonons. In our test, InAs, InSb and black phosphorus, whose calculated gaps are under 0.1 eV, came within 13% of their measured conductivities. Cu, TiC and θ-TaN came within 15% of the lattice's part in published calculations that have that scattering, but W was 4 times as high. Al was about 2 to 3.5 times as high as published even without it.", "The strongest bonds set the cubic forces' share, which says little of a loosely held atom.", "The carriers' medians are weighted by the heat that each mode carries, and that of the free path needn't be the product of the other two. These medians follow whichever modes still carry the heat, so more scattering can raise them.", "Branches are counted from the lowest at each wavevector.", "The phonons' mesh has 441 wavevectors, and a listed mode's share of the heat is that of all its equivalent wavevectors together. The modes nearest Γ also stand for the longer waves that the mesh misses, so their shares, and those of the lowest frequencies, depend on the mesh.", "Tunnelling between branches is in the conductivity, and is left out of the shares of the heat and of the medians. Tunnelling isn't calculated again for any figure in grains, with one isotope or without four-phonon scattering.", "The grains' walls are taken to scatter every phonon.", "The heat capacity and the diffusivity too are the vibrations' alone.", "The supercells' electrons are smeared by 0.2 eV, which weakens any anomaly that comes from the Fermi surface.", "Wavevectors q are in the reciprocal axes of the conventional cell."], "caution": "Some of these results are doubtful; see the notes after them.", "values": {"conductivity_W_per_m_K": 15, "conductivity_by_axis_W_per_m_K": {"a": 12, "b": 12, "c": 20}, "isotopically_pure_conductivity_W_per_m_K": 17, "conductivity_in_100_nm_grains_W_per_m_K": 9.2, "lattice_thermal_diffusivity_mm2_per_s": 6.3, "isochoric_heat_capacity_MJ_per_m3_K": 2.35, "heat_carriers": {"median_free_path_nm": 44, "median_speed_km_per_s": 3.1, "median_lifetime_ps": 15, "percent_of_heat_capacity_that_carries_half_the_heat": 1.8}, "frequency_below_which_heat_is_carried_cm-1": {"50%": 93, "90%": 226}, "percent_of_heat_by_frequency_cm-1": {"0 to 50": 22, "50 to 100": 33, "100 to 150": 21, "150 to 200": 10, "200 to 250": 6, "250 to 300": 4, "over 300": 3}, "percent_of_heat_by_branch": {"1": 19, "2": 19, "3": 24, "4": 2, "5": 2, "6": 2, "7 to 48": 32}, "modes_that_carry_the_most_heat": [{"branch": 3, "at": "q = (1/7, 0, 0)", "equivalent_wavevectors": 6, "frequency_cm-1": 49, "speed_km_per_s": 6.5, "lifetime_ps": 55, "percent_of_heat": 6.2}, {"branch": 3, "at": "q = (1/7, 0, 1/9)", "equivalent_wavevectors": 12, "frequency_cm-1": 64, "speed_km_per_s": 5.8, "lifetime_ps": 30, "percent_of_heat": 4.8}, {"branch": 2, "at": "q = (1/7, 0, 0)", "equivalent_wavevectors": 6, "frequency_cm-1": 27, "speed_km_per_s": 3.6, "lifetime_ps": 82, "percent_of_heat": 2.9}, {"branch": 1, "at": "q = (1/7, 0, 0)", "equivalent_wavevectors": 6, "frequency_cm-1": 26, "speed_km_per_s": 3.6, "lifetime_ps": 80, "percent_of_heat": 2.8}, {"branch": 1, "at": "q = (1/7, 0, 1/9)", "equivalent_wavevectors": 12, "frequency_cm-1": 37, "speed_km_per_s": 3.6, "lifetime_ps": 42, "percent_of_heat": 2.6}, {"branch": 2, "at": "q = (1/7, 0, 1/9)", "equivalent_wavevectors": 12, "frequency_cm-1": 43, "speed_km_per_s": 4.1, "lifetime_ps": 30, "percent_of_heat": 2.4}, {"branch": 3, "at": "q = (1/7, 1/7, 1/9)", "equivalent_wavevectors": 12, "frequency_cm-1": 89, "speed_km_per_s": 5.2, "lifetime_ps": 22, "percent_of_heat": 2.2}, {"branch": 3, "at": "q = (1/7, 1/7, 0)", "equivalent_wavevectors": 6, "frequency_cm-1": 82, "speed_km_per_s": 5.9, "lifetime_ps": 24, "percent_of_heat": 1.7}], "heat_capacity_weighted_anharmonic_linewidth_percent_of_frequency": 0.31, "cubic_forces_at_classical_thermal_displacements_percent_of_harmonic": 13, "four_phonon_percent_of_heat_carrying_phonons_scattering": 6, "tunnelling_percent_of_conductivity": 2}, "structure": {"cell": {"a": 7.549, "c": 5.194}, "sites": [["Ti", "4d", "1/3", "2/3", 0], ["Ti", "6g", 0.251, 0, 0.25], ["Ge", "6g", 0.6108, 0, 0.25]], "relaxed_in": "r²SCAN", "starting_structure": "a measured one from the Crystallography Open Database"}, "ground_state": {"method": "r²SCAN", "program": "dft", "energy_above_hull_meV_per_atom": 0, "magnetic_order": "none"}, "notes_on_the_results": {"notes": ["Its phonons live so long that scattering by electrons, which is left out, may well dominate. So the conductivity may be several times too high, and fall too fast with temperature.", "The conductivity would be 7% higher without four-phonon scattering, and unchanged in the relaxation-time approximation.", "Our own correction for the longest sound waves, which phono3py's mesh samples poorly, gives 11% of the conductivity.", "A separate calculation of its harmonic spectrum, by frozen waves, found no imaginary mode at its own wavevectors."]}, "run_times": {"this_property": ["Drawing of randomly displaced supercells: 1 s on 4 vCPUs (Intel Xeon).", "r²SCAN single point, 58 runs: from 30 s (48 atoms, 24 k-points) to 9.5 min (80 atoms, 36 k-points) on 16 vCPUs, summing to 2.4 h.", "phono3py and FourPhonon, phonon Boltzmann transport with three-phonon scattering and randomly sampled four-phonon processes, after a fit of force constants to given forces (16 atoms, 441 three-phonon q-points): 1.8 min on 16 vCPUs (Intel Xeon).", "Together these used 38 vCPU-hours."]}}